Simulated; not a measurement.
{"formula": "RbGaThBr6", "space_group": "P-31c", "property": "spin–orbit splittings at the band edges", "method": {"name": "r²SCAN with spin–orbit coupling", "program": "dft", "known_error": "In our tests on 11 semiconductors with no atom heavier than tellurium, r²SCAN's split-off energies were typically 5% under the measured ones (in Carrier and Wei, arXiv:cond-mat/0403409), while its gaps are usually too narrow, and its spin splittings have had only one test against measurement (Sakano et al., arXiv:1205.3005)."}, "notes": ["The bands, and so the gap, were made self-consistent with spin–orbit coupling, with no atom moved.", "The crystal has an inversion, which with time reversal keeps every level twofold, so no band's spins are split.", "The remaining notes are on the crystal's structure and ground state.", "The gap of a halide in r²SCAN+rVV10 is typically 25 to 35% too narrow, by our tests.", "With spin–orbit coupling a gap in r²SCAN+rVV10 is usually too narrow, so it needn't be nearer the real one than the gap without."], "values": {"r²SCAN_gap_without_the_coupling_eV": 3.51, "r²SCAN_gap_with_the_coupling_eV": 3.38, "valence_top_at": "H", "conduction_bottom_at": "H", "valence_spin_splitting_meV": 0, "valence_spin_splitting_coefficient_α_eV_Å": 0, "conduction_spin_splitting_meV": 0, "conduction_spin_splitting_coefficient_α_eV_Å": 0}, "structure": {"cell": {"a": 7.804, "c": 13.497}, "sites": [["Rb", "2b", 0, 0, 0], ["Ga", "2c", "1/3", "2/3", 0.25], ["Th", "2d", "2/3", "1/3", 0.25], ["Br", "12i", 0.0221, 0.3809, 0.6297]], "relaxed_in": "r²SCAN+rVV10", "starting_structure": "a calculated one from the Alexandria database"}, "ground_state": {"method": "r²SCAN+rVV10", "program": "dft", "energy_above_hull_meV_per_atom": 86, "magnetic_order": "none"}, "notes_on_the_results": {"notes": ["Without the coupling, neither edge is a threefold level that lies clear of the other bands, so no split-off energy is given."]}, "run_times": {"this_property": ["r²SCAN single point, 2 runs (18 atoms): 11 s (18 k-points) and 17 s (75 k-points) on 4 vCPUs (Intel Xeon).", "r²SCAN single point with band energies, 2 runs (18 atoms, 18 k-points): 12 s (bands at 32 k-points) and 13 s (bands at 30 k-points) on 16 vCPUs (Intel Xeon).", "r²SCAN+SOC single point with band energies (18 atoms, 18 k-points, with a search for the band edges over many further k-points): 23 s on 16 vCPUs (Intel Xeon).", "Together these used 15 vCPU-minutes."]}}